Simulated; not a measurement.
{"formula": "Cu3TiO4", "space_group": "P2/m", "property": "altermagnetism and spin splitting", "method": {"name": "r²SCAN+U (U = 1.4 eV on Ti)", "program": "dft", "known_error": "Its classing of a given order agreed with a second analysis for all 137 antiferromagnets in our tests, so it is as sure as the calculated order and structure."}, "notes": ["These values belong to the calculated collinear order, which may well not be the real one, and another order would have others.", "The remaining notes are on the crystal's structure and ground state.", "r²SCAN binds monovalent Cu in oxides too weakly against divalent Cu and the metal, by about 0.1 eV for each Cu atom in our test against measurement. So it makes Cu₂O unstable against CuO and Cu, though the real one is stable.", "r²SCAN+U can choose the wrong magnetic order, or give one to a crystal that really has none."], "caution": "The crystal's structure or ground state is in some doubt; see the notes after the results.", "values": {"is_altermagnet": false, "largest_spin_moment_within_a_sphere_μB": 0.63}, "structure": {"cell": {"a": 5.469, "b": 2.961, "c": 5.986, "beta": 108.76}, "sites": [["Cu", "1a", 0, 0, 0], ["Cu", "1e", 0.5, 0.5, 0], ["Cu", "1f", 0, 0.5, 0.5], ["Ti", "1g", 0.5, 0, 0.5], ["O", "2m", 0.1144, 0, 0.3295], ["O", "2n", 0.449, 0.5, 0.69]], "relaxed_in": "r²SCAN+U (U = 1.4 eV on Ti)", "starting_structure": "a calculated one from the Alexandria database"}, "ground_state": {"method": "r²SCAN+U", "program": "dft", "energy_above_hull_meV_per_atom": 57, "magnetic_order": "antiferromagnetic"}, "notes_on_the_results": {"notes": ["In the calculated order, spins are opposed in half of the Cu3–Cu3 pairs at 2.96 Å. An element's sites are numbered as they come in the structure. The real crystal's pattern can be another.", "It isn't an altermagnet, since a translation takes one spin's atoms to the other's, which makes the two spins' bands the same at every k-point. None of the orders that were searched is one.", "The remaining notes are on the crystal's structure and ground state.", "Another structure of this formula, one from the Materials Project in space group Pnnm, lies 21 meV per atom below the crystal.", "In its magnetic order, a distortion shifts atoms by up to 0.04 Å, which is averaged out in the structure that is given.", "The crystal has moments on Cu, which has no U, and in our tests on such compounds the gap in r²SCAN+U was typically a third of HSE06's."]}}